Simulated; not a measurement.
{"formula": "MgRhAuZn", "space_group": "Pmmm", "property": "orbital make-up of the electronic states", "method": {"name": "r²SCAN, with Löwdin's projections of the states", "program": "our DFT code", "known_error": "In our tests on 61 crystals, our DFT code and VASP agreed within 0.05 eV on a centre and 1 point on a share nine times in ten, but another choice of orbitals often changes a share by 10 to 60% of itself, and typically moves a centre by 0.1 eV, or by 0.3 for an early metal's d and 0.7 for a metal's p."}, "notes": ["Our DFT code projects the states on free atoms' orbitals, made orthogonal by Löwdin's method, and our own script averages over energy, so counts and shares are approximate.", "A shell's centre is the mean energy of the middle 80% of its filled states, over all its element's atoms, and its marks are the means around their 10% and 90% points. Its count includes its share of the bonds, so a formally empty shell has one too.", "In our tests against measurement (in arXiv:1505.05245 and arXiv:2007.11150), r²SCAN put the d states of Zn and Cd 1.6 to 3.2 eV too high.", "Energies are from the Fermi level, and states are counted down to −12 eV, or −17 for Zn 3d. A shell may have gaps between its marks, so its centre is a mean and needn't be a level. Weight in a distant band can pull a mark far out, and the centre too.", "Densities of states are of both spins, and are converged to about 5%, except beside narrow peaks and in dips. Those at the Fermi level are averaged over about 0.1 eV, so beside a steep edge they take in its tail.", "These states are calculated without spin–orbit coupling, which would split Au 5d."], "caution": "Some of these results are doubtful; see the notes after them.", "values": {"filled_shells": {"Rh 4d": {"electrons_per_atom": 8.9, "centre_eV": -2.1, "lower_mark_eV": -4.4, "upper_mark_eV": -1.0}, "Au 5d": {"electrons_per_atom": 9.8, "centre_eV": -5.35, "lower_mark_eV": -6.6, "upper_mark_eV": -3.5}, "Zn 3d": {"electrons_per_atom": 10.0, "centre_eV": -7.44, "lower_mark_eV": -7.7, "upper_mark_eV": -6.6}}, "states_at_the_fermi_level_per_eV_per_atom": 0.23, "mean_states_per_eV_per_atom_in_ranges_from_the_fermi_level": {"−1.5 to 0 eV": 0.45, "−0.3 to 0 eV": 0.24, "0 to 0.3 eV": 0.21, "0 to 1.5 eV": 0.31}, "shares_at_the_fermi_level_percent": {"Rh 4d": 38, "Au 5d": 3, "Zn 3d": 1, "the rest": 59}, "states_at_the_fermi_level_per_eV_per_atom_of_its_element": {"Rh 4d": 0.36, "Au 5d": 0.024, "Zn 3d": 0.005}}, "structure": {"cell": {"a": 3.521, "b": 4.105, "c": 4.142}, "sites": [["Mg", "1a", 0, 0, 0], ["Rh", "1d", 0.5, 0, 0.5], ["Au", "1f", 0.5, 0.5, 0], ["Zn", "1g", 0, 0.5, 0.5]], "relaxed_in": "r²SCAN", "starting_structure": "a calculated one from the Alexandria database"}, "ground_state": {"method": "r²SCAN", "program": "our DFT code", "energy_above_hull_meV_per_atom": 12, "magnetic_order": "none"}, "notes_on_the_results": {"notes": ["Within 1.5 eV of the Fermi level the density of states, per eV and atom and averaged over about 0.1 eV, is highest (0.99) at the lower end of that range. Within 1.5 eV of the Fermi level it is lowest (0.20) at +0.20 eV.", "The rest of the states lies in shells that aren't named, such as most elements' outer s, or in no orbital, as between the atoms. At the Fermi level it is so large that the named shells are a poor description. Most metals' empty p shells aren't projected on, so their neighbours' counts and shares take in part of that weight."]}, "run_times": {"this_property": ["Our DFT code, r²SCAN single point with density of states (4 atoms, 810 k-points, 4,864-point k-mesh for the density of states): 31 s on 4 vCPUs (AMD EPYC)."]}}